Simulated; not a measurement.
{"formula": "SrMgCuSi2", "space_group": "I-4m2", "property": "plasma frequency and Fermi velocity", "method": {"name": "r²SCAN", "program": "The DFT code and BoltzTraP2 26.3.1", "known_error": "In our tests on 28 metals, its plasma frequencies missed the measured ones by 13% in the median and were mostly too high, most of all in the magnets Fe and FeSn, at 1.7 and 2.6 times the measured."}, "notes": ["BoltzTraP2 interpolated the bands from 180 irreducible k-points. The sums over the Fermi surface are at 300 K, without spin–orbit coupling. The plasma frequency is Drude's, unscreened. All electrons are taken to have one mean free path λ, which isn't calculated. Correlations that make electrons heavier are left out."], "values": {"plasma_frequency_eV": 4.3, "rms_fermi_velocity_1e5_m_per_s": 7.86, "resistivity_times_mean_free_path_1e-16_ohm_m2": 21.3, "lowest_plasma_frequency_eV": 3.96, "highest_plasma_frequency_eV": 4.46, "resistivity_times_mean_free_path_along_best_axis_1e-16_ohm_m2": 20.6, "resistivity_times_mean_free_path_along_worst_axis_1e-16_ohm_m2": 22.8}, "structure": {"cell": {"a": 4.281, "c": 10.723}, "sites": [["Sr", "2a", 0, 0, 0], ["Mg", "2c", 0, 0.5, 0.25], ["Cu", "2d", 0, 0.5, 0.75], ["Si", "4e", 0, 0, 0.3886]], "relaxed_in": "r²SCAN", "starting_structure": "a calculated one from the Open Quantum Materials Database"}, "ground_state": {"method": "r²SCAN", "program": "dft", "energy_above_hull_meV_per_atom": 68, "magnetic_order": "none"}, "notes_on_the_results": {"notes": ["The plasma frequency is 4.46 eV in the ab plane and 3.96 along c, with a root mean square of 4.30. On their own k-mesh, these sums have 0.23 states per eV and atom at the Fermi level.", "The resistivity times λ is 20.6 × 10⁻¹⁶ Ω m² in the ab plane and 22.8 along c, with a harmonic mean of 21.3."]}, "run_times": {"this_property": ["r²SCAN single point with band energies, 3 runs (5 atoms, 512 k-points): from 12 s (bands at 89 k-points) to 25 s (bands at 320 k-points) on 4 vCPUs (AMD EPYC), summing to 54 s.", "BoltzTraP2, band interpolation and Boltzmann transport, 2 runs (5 atoms, 2 bands): 7 s (89 irreducible k-points) and 7 s (180 irreducible k-points) on 4 vCPUs (AMD EPYC).", "Together these used 4.5 vCPU-minutes."]}}